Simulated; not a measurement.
{"formula": "C13H17NO3", "space_group": "P-1", "property": "Bader charges", "method": {"name": "r²SCAN+rVV10, with Bader's analysis of the density", "program": "our DFT code", "known_error": "In our tests on over 100 crystals, our DFT code's and VASP's mean charges of an element differed by 0.01 e in the median, and by about 0.3 e at most, in perchlorates, where our DFT code's match a calculation with all the electrons."}, "notes": ["Sites are numbered by element in the order of the structure's list, and are given only where an element's atoms differ by 0.05 e or more.", "A Bader charge is not an oxidation state: in a salt it's usually smaller, and in an alloy it also counts how the atoms share the space.", "Our own script averages the atoms' charges, and gives any maximum of the density on a bond between two like atoms of a non-metal or metalloid to those atoms.", "The remaining notes are on the crystal's structure and ground state.", "In a crystal of molecules, the gap in r²SCAN+rVV10 was typically 35 to 45% narrower than by G₀W₀ in our tests."], "structure": {"cell": {"a": 4.714, "b": 10.202, "c": 12.869, "alpha": 68.11, "beta": 87.31, "gamma": 81.72}, "sites": [["C", "2i", 0.0199, 0.007, 0.2031], ["C", "2i", 0.2231, 0.8819, 0.8558], ["C", "2i", 0.2796, 0.3359, 0.5416], ["C", "2i", 0.288, 0.4306, 0.1824], ["C", "2i", 0.3184, 0.869, 0.9604], ["C", "2i", 0.2967, 0.8082, 0.5106], ["C", "2i", 0.3357, 0.3299, 0.0318], ["C", "2i", 0.3578, 0.7874, 0.807], ["C", "2i", 0.3643, 0.25, 0.8684], ["C", "2i", 0.4228, 0.3215, 0.1364], ["C", "2i", 0.4914, 0.2026, 0.5785], ["C", "2i", 0.4372, 0.8171, 0.6108], ["C", "2i", 0.4598, 0.2356, 0.9822], ["H", "2i", 0.022, 0.0432, 0.7077], ["H", "2i", 0.0575, 0.9237, 0.1684], ["H", "2i", 0.0556, 0.5699, 0.4114], ["H", "2i", 0.0492, 0.8056, 0.6867], ["H", "2i", 0.0851, 0.4039, 0.2244], ["H", "2i", 0.1349, 0.2868, 0.8555], ["H", "2i", 0.218, 0.0541, 0.1959], ["H", "2i", 0.1681, 0.4146, 0.987], ["H", "2i", 0.1776, 0.7171, 0.5406], ["H", "2i", 0.1382, 0.9029, 0.4754], ["H", "2i", 0.2197, 0.9442, 0.9973], ["H", "2i", 0.2445, 0.5341, 0.1144], ["H", "2i", 0.3723, 0.1114, 0.6085], ["H", "2i", 0.4256, 0.4406, 0.244], ["H", "2i", 0.4105, 0.149, 0.856], ["H", "2i", 0.3966, 0.7996, 0.3482], ["H", "2i", 0.4742, 0.3281, 0.8022], ["O", "2i", 0.0835, 0.3387, 0.6172], ["O", "2i", 0.2902, 0.4335, 0.4502], ["O", "2i", 0.3108, 0.1633, 0.3897], ["N", "2i", 0.2629, 0.8005, 0.7002]], "relaxed_in": "r²SCAN+rVV10", "starting_structure": "a measured one from the Crystallography Open Database"}, "values": {"mean_charges_e": {"C": 0.26, "H": 0.1, "O": -1.25, "N": -1.35}, "charges_of_unlike_sites_e": {"C1": -0.02, "C2": -0.01, "C3": 1.66, "C4": -0.01, "C5": -0.05, "C6": 0.01, "C7": -0.04, "C8": 0.36, "C9": -0.01, "C10": 0.0, "C11": 0.02, "C12": 1.52, "C13": -0.01, "H1": 0.01, "H2": 0.02, "H3": 0.65, "H4": 0.49, "H5": 0.03, "H6": 0.03, "H7": 0.05, "H8": 0.03, "H9": 0.05, "H10": 0.06, "H11": 0.03, "H12": 0.03, "H13": 0.06, "H14": 0.03, "H15": 0.02, "H16": 0.07, "H17": 0.02}, "mean_basin_volumes_Å3": {"C": 8.9, "H": 5.9, "O": 16.9, "N": 12.9}}, "ground_state": {"method": "r²SCAN+rVV10", "program": "our DFT code", "energy_above_hull_meV_per_atom": 108, "magnetic_order": "none"}, "notes_on_the_results": {"notes": ["The remaining notes are on the crystal's structure and ground state.", "Its volume ends 9% smaller and its cell's b ends 6% shorter than in the measured structure from which it began. The calculation leaves out thermal and zero-point expansion."]}, "run_times": {"this_property": ["Our DFT code, r²SCAN+rVV10 single point with Bader charges (68 atoms, 84 k-points): 44 s on 16 vCPUs (Intel Xeon)."]}}